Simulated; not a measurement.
{"formula": "Zr3ON", "space_group": "R-3", "property": "phonon spectrum", "method": {"name": "harmonic phonons by finite displacements in r²SCAN", "program": "The DFT code for the forces and phonopy 4.13 for the interpolation, with our own scripts for the force constants and sums", "known_error": "In our tests on crystals that r²SCAN makes metals without moments, the entropy at 298 K was typically 2% from the measured one and at worst 13% too low (13 crystals), the highest optical frequency at Γ, without any longitudinal shift, typically 4% and at worst 14% (14), and the zone's boundary wasn't tested."}, "notes": ["The force constants are from frozen waves at 4 distinct wavevectors, on a superlattice that is at least 11 Å across.", "The electrons are smeared by 0.15 eV, which weakens any anomaly that comes from the Fermi surface.", "The sums over the modes are given whether or not the crystal survives to each temperature, and leave out anharmonicity, thermal expansion and the electrons' part.", "The k-points can move a metal's low modes far: in our tests a denser mesh raised one by half in one metal, and made a large imaginary one real in another.", "An instability that the Fermi surface causes between the calculated wavevectors could be missed, as could a weak one to a uniform strain.", "The Debye temperature is that of a Debye spectrum with the same mean frequency, and can lie far from the usual one, which rests on the sound waves.", "The dispersion's lines are in the reciprocal axes of the conventional cell, and run from Γ up to the wave that doubles the primitive cell. A point with * is interpolated, which is least sure for the lowest branches, and can make a real mode imaginary.", "Wavevectors q are in the reciprocal axes of the conventional cell."], "values": {"has_imaginary_modes": false, "highest_frequency_cm-1": 523, "optical_frequencies_at_gamma_cm-1": [140, 140, 164, 164, 180, 180, 194, 202, 202, 202, 202, 230, 243, 265, 285, 377, 377, 378, 378, 405, 407, 489, 489, 498, 498, 499, 517], "frequencies_at_zone_boundary_cm-1": {"q = (0, 0, 3/2)": [107, 107, 119, 119, 172, 172, 172, 173, 173, 188, 188, 199, 204, 204, 220, 233, 275, 279, 376, 376, 390, 390, 402, 414, 494, 494, 498, 498, 503, 514], "q = (0, 1/2, 1)": [119, 132, 147, 153, 154, 159, 162, 166, 173, 187, 190, 201, 205, 211, 213, 221, 239, 270, 366, 377, 384, 388, 407, 411, 480, 490, 495, 498, 516, 523], "q = (1/2, 0, 1/2)": [121, 130, 136, 141, 156, 157, 173, 177, 184, 184, 193, 197, 197, 199, 219, 230, 253, 253, 368, 372, 383, 384, 408, 409, 480, 484, 490, 494, 517, 518]}, "dispersion_cm-1": {"(ζ, 0, 0)": {"ζ = 0": [0, 0, 0, 140, 140, 164, 164, 180, 180, 194, 201, 201, 202, 202, 230, 243, 265, 285, 377, 377, 378, 378, 405, 407, 489, 489, 498, 498, 499, 517], "ζ = 3/4*": [101, 114, 135, 148, 154, 162, 170, 173, 176, 183, 184, 196, 202, 206, 218, 239, 261, 273, 373, 376, 385, 387, 404, 412, 487, 489, 495, 496, 511, 516], "ζ = 3/2": [119, 132, 147, 153, 154, 159, 162, 166, 173, 187, 190, 201, 205, 211, 213, 221, 239, 270, 366, 377, 384, 388, 407, 411, 480, 490, 495, 498, 516, 523]}, "(ζ, ζ, 0)": {"ζ = 0": [0, 0, 0, 140, 140, 164, 164, 180, 180, 194, 201, 201, 202, 202, 230, 243, 265, 285, 377, 377, 378, 378, 405, 407, 489, 489, 498, 498, 499, 517], "ζ = 1/3*": [127, 131, 144, 152, 155, 159, 165, 171, 172, 181, 193, 200, 203, 212, 220, 227, 246, 248, 369, 375, 379, 388, 407, 410, 480, 487, 490, 497, 517, 522], "ζ = 1/2": [119, 132, 147, 153, 154, 159, 162, 166, 173, 187, 190, 201, 205, 211, 213, 221, 239, 270, 366, 377, 384, 388, 407, 411, 480, 490, 495, 498, 516, 523]}, "(0, 0, ζ)": {"ζ = 0": [0, 0, 0, 140, 140, 164, 164, 180, 180, 194, 201, 201, 202, 202, 230, 243, 265, 285, 377, 377, 378, 378, 405, 407, 489, 489, 498, 498, 499, 517], "ζ = 3/4*": [66, 66, 114, 135, 135, 163, 163, 180, 180, 194, 194, 199, 205, 205, 220, 251, 260, 286, 376, 376, 385, 385, 402, 411, 492, 492, 498, 498, 502, 515], "ζ = 3/2": [107, 107, 119, 119, 172, 172, 172, 173, 173, 188, 188, 199, 204, 204, 220, 233, 275, 279, 376, 376, 390, 390, 402, 414, 494, 494, 498, 498, 503, 514]}}, "density_of_states": {"bin_width_cm-1": 40, "percent_of_modes": [0, 1, 3, 13, 23, 13, 7, 0, 0, 13, 7, 1, 18, 1]}, "mean_frequency_cm-1": 287, "mean_frequency_by_element_cm-1": {"Zr": 190, "O": 384, "N": 480}, "debye_temperature_of_the_mean_frequency_K": 550, "widest_gap_cm-1": 80, "branch_groups": [{"branches": 18, "range_cm-1": [0, 286], "kinetic_energy_percent": {"Zr": 97}}, {"branches": 4, "range_cm-1": [366, 390], "kinetic_energy_percent": {"O": 92}}, {"branches": 2, "range_cm-1": [402, 414], "kinetic_energy_percent": {"O": 79, "N": 16}}, {"branches": 6, "range_cm-1": [479, 523], "kinetic_energy_percent": {"N": 90}}], "zero_point_energy_meV_per_atom": 53.3, "vibrational_free_energy_meV_per_atom": {"50 K": 53, "100 K": 52, "200 K": 42, "298 K": 23, "600 K": -73, "1000 K": -258}, "vibrational_entropy_J_per_K_mol_atoms": {"50 K": 0.9, "100 K": 5.0, "200 K": 14.4, "298 K": 22.1, "600 K": 37.9, "1000 K": 50.3}, "isochoric_heat_capacity_J_per_K_mol_atoms": {"50 K": 2.8, "100 K": 9.5, "200 K": 17.5, "298 K": 20.9, "600 K": 23.8, "1000 K": 24.5}, "isochoric_specific_heat_at_298_K_J_per_g_K": 0.344, "mean_on_site_force_constant_N_per_m": {"Zr": 214, "O": 143, "N": 194}, "rms_displacement_along_one_axis_at_298_K_Å": {"Zr": 0.056, "O": 0.07, "N": 0.064}, "rms_displacement_along_one_axis_at_0_K_Å": {"Zr": 0.033, "O": 0.054, "N": 0.052}, "rms_displacement_by_axis_at_298_K_Å": {"Zr": {"c": 0.057, "perpendicular to c": 0.056}, "O": {"c": 0.065, "perpendicular to c": 0.072}, "N": {"c": 0.064, "perpendicular to c": 0.064}}}, "structure": {"cell": {"a": 5.642, "c": 15.699}, "sites": [["Zr", "18f", 0.0034, 0.3406, 0.4183], ["O", "6c", 0, 0, 0.3386], ["N", "6c", 0, 0, 0.1629]], "relaxed_in": "r²SCAN", "starting_structure": "a calculated one from the Alexandria database"}, "ground_state": {"method": "r²SCAN", "program": "dft", "energy_above_hull_meV_per_atom": 38, "magnetic_order": "none"}, "notes_on_the_results": {"notes": ["The zone's boundary is listed only where a wave doubles the cell. The softest mode there has 95% of its kinetic energy on Zr, and moves the atoms mostly perpendicular to c."]}, "run_times": {"this_property": ["r²SCAN single point, 48 runs: from 15 s (10 atoms, 784 k-points) to 1.7 min (20 atoms, 392 k-points) on 16 vCPUs, summing to 34 min.", "phonopy, phonon spectrum and thermal properties from given force constants (10 atoms): 2 s on 4 vCPUs (Intel Xeon).", "phonopy, phonon density of states from given force constants (10 atoms): 1 s on 4 vCPUs (Intel Xeon).", "phonopy, phonon dispersion from given force constants (10 atoms): 1 s on 4 vCPUs (Intel Xeon).", "Together these used 9.1 vCPU-hours."]}}